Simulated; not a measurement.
{"formula": "Ag3Sc(PO4)2", "space_group": "C2/m", "property": "large polarons", "method": {"name": "r²SCAN, by Fröhlich's model and Feynman's solution of it, from the band masses, the Born charges and the vibrations at Γ", "program": "dft", "known_error": "In our tests on six simple semiconductors and halides, the electrons' coupling lay within 20% of the value that follows from measurements in five (listed by Devreese, arXiv:cond-mat/0004497) and was half of it in CuCl (whose measured phonon we took from memory), and holes, edges of d or f bands and compounds of Pb, Bi or Po weren't tested."}, "notes": ["The remaining notes are on the crystal's structure and ground state.", "r²SCAN puts Cu's and Ag's filled d levels too high, so such a compound's gap is typically 0.8 to 1.5 eV too narrow, and can close."], "structure": {"cell": {"a": 8.801, "b": 5.48, "c": 7.385, "beta": 96.54}, "sites": [["Ag", "2a", 0, 0, 0], ["Ag", "4i", 0.3621, 0, 0.8425], ["Sc", "2c", 0, 0, 0.5], ["P", "4i", 0.3312, 0, 0.2879], ["O", "4i", 0.2209, 0, 0.4317], ["O", "4i", 0.2422, 0, 0.095], ["O", "8j", 0.0632, 0.2728, 0.6958]], "relaxed_in": "r²SCAN", "starting_structure": "a calculated one, made by putting other elements into a structure from the Materials Project or the Crystallography Open Database and relaxing it with the learned potential PET-OMat"}, "values": {"electron_frohlich_coupling": null, "electron_polaron_binding_meV": null, "electron_polaron_mass_m_e": null, "hole_frohlich_coupling": null, "hole_polaron_binding_meV": null, "hole_polaron_mass_m_e": null, "mean_longitudinal_polar_phonon_meV": null}, "ground_state": {"method": "r²SCAN", "program": "dft", "energy_above_hull_meV_per_atom": 17, "magnetic_order": "none"}, "notes_on_the_results": {"notes": ["A vibration at Γ is imaginary, at 63i cm⁻¹, so the crystal would distort. That vibration's kinetic energy is 91% O. The model can't be solved with that vibration. ε∞, which doesn't depend on the vibrations, is 3.74."]}, "run_times": {"this_property": ["r²SCAN DFPT Γ-point phonons, permittivity and Born charges with their ground state (14 atoms, 84 k-points, further k-points of its own for the field's response): 50 s on 16 vCPUs (AMD EPYC).", "r²SCAN single point with band energies, 2 runs (14 atoms, 63 k-points): 7 s (bands at 105 k-points) and 12 s (bands at 189 k-points) on 16 vCPUs (AMD EPYC).", "r²SCAN single point with band energies, 3 runs (14 atoms, 63 k-points): from 11 s (bands at 29 k-points) to 18 s (bands at 35 k-points) on 4 vCPUs (AMD EPYC), summing to 42 s.", "Together these used 21 vCPU-minutes."]}}